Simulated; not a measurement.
{"formula": "CaWO4", "space_group": "I4_1/a", "property": "a calculation that gave no result", "of": {"calculation": "a search for hops corrected by DFT", "settings": {"ion": "O", "by": "vacancy", "directions": 1}}, "method": {"name": "a search for hops corrected by DFT, for the crystal as relaxed in r²SCAN", "program": "UPET 0.3.1, and the DFT code"}, "notes": ["The remaining notes are on the crystal's structure and ground state.", "In a wide-gap oxide of Ti, V, Nb, Ta, Mo or W, the gap in r²SCAN is typically 0 to 15% below the measured edge of absorption, by our tests."], "structure": {"origin_choice": 2, "cell": {"a": 5.243, "c": 11.341}, "sites": [["Ca", "4a", 0, 0.25, 0.125], ["W", "4b", 0, 0.25, 0.625], ["O", "16f", 0.1535, 0.0087, 0.711]], "relaxed_in": "r²SCAN", "starting_structure": "a calculated one from the Materials Project"}, "ground_state": {"method": "r²SCAN", "program": "dft", "energy_above_hull_meV_per_atom": 0, "magnetic_order": "none"}, "notes_on_the_results": {"notes": ["No barrier is given for O by vacancies, since DFT didn't settle the saddle in 10 steps from the learned potential's structure. The search ran in the learned potential PET-MAD, in a supercell of 72 atoms that repeats every 10.0 Å, with the crystal's lattice held. The vacancy is made by removing O²⁻, against a uniform background charge. As the potential relaxes it in this supercell, without DFT, the vacancy is lowest on a single site. It is 0.04 eV higher on a single site. In r²SCAN, the plain vacancy is the lowest, and the plain vacancy is 0.22 eV higher. Energies are counted from the vacancy's lowest form, and the potential's values, in the same supercell, are in brackets. Those values and all of the potential's other figures below come from structures that the potential relaxed and DFT didn't. The vacancy's hops calculated in r²SCAN are one from the plain vacancy to the plain vacancy, of 2.87 Å, with its saddle at 0.05 eV (0.67); one from the plain vacancy to the plain vacancy, of 2.88 Å, at 0.34 eV (0.61); another from the plain vacancy to the plain vacancy, of 2.88 Å, at 0.38 eV (0.76). DFT's steps broke off before they had settled the saddle at 0.34 eV, so that energy is only the last step's, and is no result. The potential's own energies, on structures that it relaxed and DFT didn't, give 0.76 eV in this supercell. DFT has no energy for the saddle that limits the path, so none of its figures counts as a value. The potential's own figures are also in doubt, since the top of a hop that may decide the barrier changes from 0.78 to 0.05 eV between supercells of 72 and 288 atoms. Within one search, any second potential only recalculates the energies, with no atom moved, and its figures aren't given here.", "The remaining notes are on the crystal's structure and ground state.", "The crystal's relaxation began in space group C2/c with 12 atoms in the primitive cell, and ended within 0.03 Å of the higher symmetry of space group I4_1/a.", "An estimate puts this formula's other structure higher. It rests on a stored DFT result in the DFT code's r²SCAN+rVV10, shifted by a fit to the scale of the DFT code's r²SCAN. Only the shift depends on a structure that a learned potential relaxed."]}, "run_times": {"this_calculation": ["The learned potential PET-MAD, relaxations and nudged elastic bands for a vacancy's hops, then single points of the smaller cell in PET-OMat (71 atoms, at least 10 paths, minima and saddles relaxed again with 287 atoms): 42 min on 16 vCPUs (Intel Xeon).", "The learned potential PET-MAD, finite-difference Hessian to precondition DFT's steps, 5 runs (71 atoms): 73 to 76 s each on 4 vCPUs (AMD EPYC), summing to 6.2 min.", "r²SCAN single point, 5 runs (71 atoms, 1 k-point, charged cell): 21 to 23 s each on 4 vCPUs (AMD EPYC), summing to 1.8 min.", "r²SCAN single point, 32 runs (71 atoms, 1 k-point, charged cell): 18 to 27 s each on 4 vCPUs (AMD EPYC), summing to 12 min.", "Together these used 12 vCPU-hours."]}}